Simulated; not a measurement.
{"formula": "Li2Ag4InGa", "space_group": "P4/mmm", "property": "relaxed structure and formation energy", "method": {"name": "r²SCAN", "program": "dft", "known_error": "On alloys and other crystals with few anions or none in our tests, it missed measured formation enthalpies by 0.05 eV per atom and volumes by 1.5% on average. Its competing phases and elements may have used any of our builds. Put on one zero, their energies agreed within 0.13 meV per atom in nine of ten, but about one magnetic run in fifty ended in another state."}, "notes": ["A learned potential took the relaxation's first steps, and DFT finished it. No distortion of lower symmetry was looked for, except any that an order of spins or orbitals brings, so the crystal may be unstable against one.", "The hull is built from a list of measured and predicted phases of these elements, in the same method. Most of those were relaxed by a learned potential and then loosely by DFT, which in a few left the potential's cell as it was.", "In our tests the cohesive energies of 22 transition metals missed by 0.4 eV per atom on average, and a compound carries its elements' errors in proportion.", "The states at the Fermi level are averaged over about 0.1 eV.", "A label such as Li1 counts that element's sites, in the structure's order.", "The formation energy is relative to bcc Li, fcc Ag, tetragonal In and α-Ga.", "Our list of phases has no other structure of this formula, so none was compared."], "structure": {"cell": {"a": 4.451, "c": 6.741}, "sites": [["Li", "1a", 0, 0, 0], ["Li", "1d", 0.5, 0.5, 0.5], ["Ag", "4i", 0, 0.5, 0.2314], ["In", "1b", 0, 0, 0.5], ["Ga", "1c", 0.5, 0.5, 0]], "relaxed_in": "r²SCAN", "before_relaxation": {"source": "a calculated one from the Open Quantum Materials Database", "space_group": "P4/mmm", "cell": {"a": 4.531, "c": 6.711}, "sites": [["Li", "1a", 0, 0, 0], ["Li", "1d", 0.5, 0.5, 0.5], ["Ag", "4i", 0, 0.5, 0.2324], ["In", "1b", 0, 0, 0.5], ["Ga", "1c", 0.5, 0.5, 0]]}}, "values": {"formation_energy_eV_per_atom": -0.208, "energy_above_hull_meV_per_atom": 0, "cohesive_energy_eV_per_atom": 2.69, "band_gap_eV": 0.0, "states_at_fermi_level_per_eV_per_atom": 0.27, "unenhanced_sommerfeld_coefficient_mJ_per_K2_per_mol_of_atoms": 0.64, "density_g_per_cm3": 7.83, "volume_Å3_per_atom": 16.69, "magnetic_order": "none", "dimensions_of_bonding": 3, "is_polar": false, "nearest_neighbours_Å": {"Ag–Ga": 2.72, "Li–Ag": 2.72, "Ag–In": 2.87}, "neighbours": {"Li1": "8 Ag at 2.72 Å and 4 Ga at 3.15 Å", "Li2": "8 Ag at 2.87 Å and 4 In at 3.15 Å", "Ag": "4 Li (2 at 2.72 and 2 at 2.87 Å), 2 Ga at 2.72 Å, 2 In at 2.87 Å and 5 Ag (1 at 3.12 and 4 at 3.15 Å)", "In": "8 Ag at 2.87 Å and 4 Li at 3.15 Å", "Ga": "8 Ag at 2.72 Å and 4 Li at 3.15 Å"}, "lowest_mixture_of_other_formulas": [{"formula": "LiAg2Ga", "space_group": "Fm-3m", "share_of_atoms": 0.5, "formation_energy_eV_per_atom": -0.194, "structure_is_from": "the Materials Project"}, {"formula": "LiAg2In", "space_group": "Fm-3m", "share_of_atoms": 0.5, "formation_energy_eV_per_atom": -0.218, "structure_is_from": "the Materials Project"}], "energy_above_that_mixture_meV_per_atom": -2}, "notes_on_the_results": {"notes": ["The relaxed crystal is itself among the listed phases, one from OQMD.", "No lower state came from starting with parallel spins."]}, "run_times": {"relaxation_and_ground_state": ["The learned potential PET-MAD, first guess at the structure, which DFT may not use (8 atoms): 19 s on 4 vCPUs (AMD EPYC).", "r²SCAN single point, 5 runs (8 atoms): from 9 s (256 k-points, light settings) to 18 s (256 k-points, spin-polarised, light settings) on 4 vCPUs (Intel Xeon), summing to 74 s.", "r²SCAN relaxation (8 atoms, 294 k-points, 5 steps): 22 s on 4 vCPUs (Intel Xeon).", "r²SCAN relaxation (8 atoms, 640 k-points, 8 steps): 14 s on 16 vCPUs (Intel Xeon).", "r²SCAN single point with band energies (8 atoms, 384 k-points, bands at 160 k-points): 27 s on 4 vCPUs (Intel Xeon).", "Together these used 13 vCPU-minutes."]}}